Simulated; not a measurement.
{"formula": "AgNiF6", "space_group": "P2_1/c", "property": "relaxed structure and formation energy", "method": {"name": "r²SCAN+U (U = 2.4 eV on Ni)", "program": "dft", "known_error": "On oxides and halides with a U in our tests, it missed measured formation enthalpies by 0.03 eV per atom and volumes by 1% on average. Its competing phases and elements may have used any of our builds. Put on one zero, their energies agreed within 0.13 meV per atom in nine of ten, but about one magnetic run in fifty ended in another state."}, "notes": ["A learned potential took the relaxation's first steps, and DFT finished it. No distortion of lower symmetry was looked for, except any that an order of spins or orbitals brings, so the crystal may be unstable against one.", "The hull is built from a list of measured and predicted phases of these elements, in the same method. Most of those were relaxed by a learned potential and then loosely by DFT, which in a few left the potential's cell as it was.", "The energies of the metals with a U, and of O₂, F₂ and Cl₂, each have a shift that is fitted to measured formation enthalpies.", "In our tests on fluorides of Cr and Co, the method favoured the metal's higher valence by about 0.2 eV per metal atom, which bears on the energy above the hull.", "A label such as F1 counts that element's sites, in the structure's order.", "The formation energy is relative to fcc Ag, Ni's fitted energy and F₂'s fitted energy.", "r²SCAN+U can choose the wrong magnetic order, or give one to a crystal that really has none."], "caution": "Some of these results are doubtful; see the notes after them.", "structure": {"cell": {"a": 4.963, "b": 5.297, "c": 9.157, "beta": 124.58}, "sites": [["Ag", "2a", 0, 0, 0], ["Ni", "2d", 0.5, 0, 0.5], ["F", "4e", 0.1233, 0.1669, 0.433], ["F", "4e", 0.2788, 0.7, 0.436], ["F", "4e", 0.3862, 0.0362, 0.2601]], "relaxed_in": "r²SCAN+U (U = 2.4 eV on Ni)", "before_relaxation": {"source": "a calculated one from the Alexandria database", "space_group": "P2_1/c", "cell": {"a": 5.167, "b": 5.457, "c": 9.15, "beta": 124.36}, "sites": [["Ag", "2a", 0, 0, 0], ["Ni", "2d", 0.5, 0, 0.5], ["F", "4e", 0.1197, 0.1818, 0.4362], ["F", "4e", 0.2612, 0.6935, 0.4346], ["F", "4e", 0.3867, 0.0327, 0.2553]]}}, "values": {"formation_energy_eV_per_atom": -1.479, "energy_above_hull_meV_per_atom": 34, "band_gap_eV": 0.47, "gap_is_direct": false, "least_direct_gap_eV": 0.53, "density_g_per_cm3": 4.7, "volume_Å3_per_atom": 12.39, "magnetic_order": "antiferromagnetic", "kind_of_order_is_decided_in_this_method": true, "net_moment_μB_per_formula_unit": 0.0, "dimensions_of_bonding": 3, "is_polar": false, "nearest_neighbours_Å": {"Ni–F": 1.83, "Ag–F": 2.05}, "neighbours": {"Ag": "6 F (2 at 2.05 and 4 at 2.07 Å) [AgF₆ octahedron]", "Ni": "6 F (4 at 1.83 and 2 at 1.94 Å) [NiF₆ octahedron]", "F1": "1 Ni at 1.83 Å and 1 Ag at 2.07 Å (Ni–F–Ag 137°)", "F2": "1 Ni at 1.83 Å and 1 Ag at 2.07 Å (Ni–F–Ag 137°)", "F3": "1 Ni at 1.94 Å and 1 Ag at 2.05 Å (Ni–F–Ag 142°)"}, "shortest_distances_of_other_pairs_Å": {"Ag–Ni": 3.63}, "lowest_mixture_of_other_formulas": [{"formula": "AgF3", "space_group": "R-3c", "share_of_atoms": 0.5, "formation_energy_eV_per_atom": -1.178, "structure_is_from": "our own calculations"}, {"formula": "NiF3", "space_group": "R-3", "share_of_atoms": 0.5, "formation_energy_eV_per_atom": -1.849, "structure_is_from": "the Materials Project"}], "energy_above_that_mixture_meV_per_atom": 34}, "notes_on_the_results": {"notes": ["Through its 6 F, Ag shares corners with 6 Ni. Through its 6 F, Ni shares corners with 6 Ag.", "Another structure of this formula, one built by analogy with a form of AgPdF₆, in space group P-1, lies 8 meV per atom below the crystal. That structure has a formation energy of −1.487 eV per atom and 12.0 Å³ per atom, and is listed with 8 atoms in its primitive cell. On its own mesh of k-points, that structure's gap is 0.5 eV in r²SCAN+U (a full calculation may find another magnetic order, and a gap that differs by about 1 eV).", "Against the structure on which the magnetic orders were first compared, the lowest one's relaxation strains the crystal by up to 2.4% and shifts atoms by up to 0.08 Å.", "Occupations of the d shells' natural orbitals, out of 1 for each spin, with U = 2.4 eV on Ni: Ni, majority 1.00 × 3, 0.95, 0.56 and minority 1.00, 0.99, 0.97, 0.26, 0.21.", "The electrons with a U may settle in several states, and this is the lowest that a search found in this cell.", "The band gap is indirect, from the zone-boundary point k = (0.5, 0.5, −1) to the zone-boundary point k = (0, 0.5, 0). The least direct gap lies at the zone-boundary point k = (0.5, 0.5, −1). Here k is in the reciprocal axes of the conventional cell.", "The crystal has moments on Ag, which has no U, and in our tests on such compounds the gap in r²SCAN+U was typically a third of HSE06's."]}, "run_times": {"relaxation_and_ground_state": ["The learned potential PET-OMat, first guess at the structure, which DFT may not use (16 atoms): 10 s on 4 vCPUs (AMD EPYC).", "r²SCAN+U single point, 10 runs (16 atoms): from 13 s (24 k-points, spin-polarised, light settings) to 26 s (48 k-points, spin-polarised) on 4 vCPUs, summing to 3.2 min.", "r²SCAN+U single point, 32 runs (spin-polarised): from 8 s (16 atoms, 48 k-points) to 87 s (16 atoms, 480 k-points) on 16 vCPUs, summing to 13 min.", "r²SCAN+U search for the lowest filling of the orbitals, 6 runs (16 atoms, spin-polarised, light settings): from 15 s to 2.6 min (both of those: 12 k-points) on 4 vCPUs, summing to 6.6 min.", "r²SCAN+U relaxation, 10 runs (16 atoms): from 21 s (200 k-points, 11 steps) to 2.5 min (200 k-points, spin-polarised, 24 steps) on 16 vCPUs, summing to 10 min.", "r²SCAN+U single point with band energies, 3 runs (16 atoms, 200 k-points, spin-polarised): from 20 s (bands at 45 k-points) to 36 s (bands at 330 k-points) on 16 vCPUs (AMD EPYC), summing to 81 s.", "Together these used 7.1 vCPU-hours."]}}